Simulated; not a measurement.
{"what": "The least recoil energy that knocks GeH off a surface, as in sputtering and in the ion step of plasma atomic layer etching", "surface": "Si₀.₅Ge₀.₅(100)-(2×1), with one H on each dimer atom", "kick": "It's given to the group GeH, led by its Ge, 50° from the outward normal, towards one azimuth that was drawn at random from those with no atom straight ahead.", "series": "Other records change the material, its ending, the modifier, its coverage, the kicked atoms or the angle.", "method": "Born–Oppenheimer molecular dynamics in plane-wave PAW DFT, with r²SCAN in VASP, a cutoff of 400 eV and no dipole correction. It has a shifted 2×2 mesh, Gaussian smearing of 0.08 eV, whose free energy it follows, and the PAW files Ge, H and Si.", "search": "The kicked atoms are given one common velocity, and the rest start still, at 0 K. Velocity Verlet moves them on VASP's forces, with no thermostat and a time step that keeps each move under about 0.1 Å. As bonds stretch, the electrons are solved again from spin-polarised starts, and a lower state is taken. A trial near the threshold then goes back to about where that state became the lower. The energy that it still gains is added to the outward motion of the kicked atoms and their ligands. A trial ends once the leading atom has turned back, or has come clear, with whatever it carries, by 2.5 Å more than the covalent radii's sum and at least 4 Å, or by 0.8 Å less once it's over the whole slab and pulled by under 0.2 eV/Å. One that does neither in 1.6 ps or 700 steps, or that nears the slab's next image, counts as not leaving. One that is clear counts as leaving if it has energy to spare. That is its kinetic energy along the normal, less the binding that remains and the numerical drift of the total energy, of which a hot molecule, or one with atoms that weren't kicked, is charged only its rise's share. The binding comes from the slab and the fragment calculated apart, each neutral and as it stands. Kicks are tried until one that takes it off and one that doesn't lie within 6%. That assumes that a stronger kick never does less, which can fail where the atom runs into others or can take them with it. Where that seemed likely, a weaker kick was tried too.", "limits": "This is one site and one direction, and counts only the first flight. What leaves is taken to be neutral, and the electrons stay in their lowest state that was found. Their total spin is free to change, which a real flight may be too quick for, and would then cost more. There are no vibrations, which would spread the threshold, and no spin–orbit coupling, which would lower it for a heavy open-shell atom. It isn't the ion energy at which sputtering begins, since an ion passes on only part of its energy, and that has to be turned outwards.", "check_against_measurements": "Three thresholds in r²SCAN were checked against electron-beam damage. A threshold's largest part is the energy to free an atom, which was checked by 24 elements' cohesive energies, without zero-point or spin–orbit terms. In r²SCAN those are a mean of 0.36 eV (6%) off, and the differences between elements 0.51 eV (25%), of which 94% have the right sign. The three thresholds meet the marks that were set beforehand, and those differences miss theirs, of 20%. Neither check has a surface of this sort, so it's unchecked.", "slab": "Ge₂₈H₂₄Si₂₈, over 122 Å². The slab was cut from the bulk crystal, with 7 atomic layers and an H-capped back. The lowest 2 layers and their H are held. The alloy is one random arrangement, with each layer half Ge and every dimer Si–Ge, whereas Ge gathers at a real face. Its lattice is r²SCAN+rVV10's, from our DFT code. Its free atoms were relaxed in r²SCAN in VASP, to a largest force of 0.03 eV/Å.", "threshold_in_r²SCAN": {"eV": 8.8, "between_eV": [8.568, 9.039], "found": "as the middle of those two kicks, to within 2.7%", "the_Ge_leaves_just_above_it_as": "GeH", "ratio_to_the_frozen_removal_energy": 1.46, "note": "After a kick of 8.568 eV, GeH turns back, with any bonds to the slab stretched far or broken. It then still has 1.2 eV of sideways motion, and wasn't followed further, so it might bounce off, and a kick under this threshold remove it in the end."}, "the_kicked_atoms": {"about": "In r²SCAN, before the kick. Bonds are judged by distance, up to 1.25 times the covalent radii's sum, but none is counted between a compound's cations, and only one for an H on a non-metal. Bader's charges scatter by about 0.1 e between like atoms, and divide a bond between the host's own atoms unreliably.", "kicked_mass_Da": 73.6, "depth_of_the_Ge_under_the_highest_atom_Å": 1.45, "bonds_to_the_rest_Å": {"Ge–Ge": [2.44, 2.45], "Ge–Si": [2.45]}, "bonds_within_the_group_Å": {"Ge–H": [1.54]}, "in_the_way": "Going straight, a kicked Ge would pass 1.83 Å from H 74. They're 4.30 Å apart at rest, and their covalent radii sum to 1.51.", "Bader_charges_e": {"the_kicked_Ge": 0.2, "the_whole_group": -0.08, "mean_of_the_atoms_that_hold_it": {"Ge": -0.21, "Si": 0.81}}, "the_slab's_gap_on_these_k_points_eV": 1.71}, "frozen_removal_energy": {"about": "The energy to take the kicked atoms far away with every atom frozen, theirs and the slab's, as single points on the r²SCAN structure. The slab and the free atoms are each neutral, and each the lowest that a few starting spins led to. The other methods start from r²SCAN's electronic states, and only rVV10 has long-range dispersion. Nothing relaxes, so it's more than a desorption energy.", "eV": {"r²SCAN": 6.03, "r²SCAN+rVV10": 6.19, "PBEsol": 6.09, "RPBE": 5.15, "HSE06": 6.12}, "the_methods": "agree that it costs energy", "spread_eV": 1.04, "spread_%_of_r²SCAN's": 17.2, "moments_in_r²SCAN_μB": {"free GeH": 1, "the slab that is left": 1.0}}, "trials_in_r²SCAN": [{"kick_eV": 8.121, "outcome": "the Ge turned back", "after_fs": 394, "steps_calculated": 272, "highest_rise_of_the_group's_centre_Å": 3.51, "gained_by_changes_of_spin_state_eV": 0.06, "drift_of_the_total_energy_%_of_the_kick": 0.2}, {"kick_eV": 8.568, "outcome": "the Ge turned back, while still moving fast sideways", "after_fs": 484, "steps_calculated": 373, "highest_rise_of_the_group's_centre_Å": 3.95, "gained_by_changes_of_spin_state_eV": 0.04, "drift_of_the_total_energy_%_of_the_kick": 0.6}, {"kick_eV": 9.039, "outcome": "GeH leaves", "after_fs": 380, "steps_calculated": 293, "highest_rise_of_the_group's_centre_Å": 4.75, "kinetic_energy_along_the_normal_eV": 0.17, "binding_that_remains_eV": 0.05, "spare_eV": 0.13, "gained_by_changes_of_spin_state_eV": 0.04, "drift_of_the_total_energy_%_of_the_kick": -0.9}, {"kick_eV": 9.536, "outcome": "GeH leaves", "after_fs": 318, "steps_calculated": 273, "highest_rise_of_the_group's_centre_Å": 4.61, "kinetic_energy_along_the_normal_eV": 0.22, "binding_that_remains_eV": 0.08, "spare_eV": 0.16, "gained_by_changes_of_spin_state_eV": 0.01, "drift_of_the_total_energy_%_of_the_kick": -0.4}, {"kick_eV": 10.06, "outcome": "GeH leaves", "after_fs": 293, "steps_calculated": 247, "highest_rise_of_the_group's_centre_Å": 4.56, "kinetic_energy_along_the_normal_eV": 0.24, "binding_that_remains_eV": 0.09, "spare_eV": 0.15, "gained_by_changes_of_spin_state_eV": 0.01, "drift_of_the_total_energy_%_of_the_kick": -0.3}, {"kick_eV": 10.97, "outcome": "GeH leaves", "after_fs": 203, "steps_calculated": 165, "highest_rise_of_the_group's_centre_Å": 4.18, "kinetic_energy_along_the_normal_eV": 0.63, "binding_that_remains_eV": 0.09, "spare_eV": 0.54, "gained_by_changes_of_spin_state_eV": 0.01, "drift_of_the_total_energy_%_of_the_kick": -0.2}, {"kick_eV": 13.59, "outcome": "GeH leaves", "after_fs": 189, "steps_calculated": 144, "highest_rise_of_the_group's_centre_Å": 5.03, "kinetic_energy_along_the_normal_eV": 1.82, "binding_that_remains_eV": 0.02, "spare_eV": 1.8, "gained_by_changes_of_spin_state_eV": 0.1, "drift_of_the_total_energy_%_of_the_kick": -0.1}], "the_slowest_flight_that_left": {"about": "In r²SCAN, after the kick of 9.039 eV. The rise, the kinetic energy and the pull are along the normal, for the centre of mass of the kicked atoms with any ligands that hung on them, less any that have broken away. Their moment is that within the PAW spheres, which hold only part of it.", "columns": ["fs", "rise_Å", "kinetic_energy_eV", "the_cell's_potential_energy_eV", "pull_back_eV_per_Å", "moment_μB"], "rows": [[18.22, 0.55, 3.19, 1.87, 1.5, 0.0], [35.04, 1.01, 2.36, 3.73, 1.98, 0.0], [57.9, 1.52, 1.49, 4.51, 1.37, 0.03], [86.99, 2.02, 0.94, 5.77, 0.53, 0.25], [119.75, 2.51, 0.7, 5.93, 0.59, 0.22], [160.01, 3.01, 0.52, 5.87, 0.43, 0.28], [205.89, 3.5, 0.33, 6.06, 0.54, 0.34], [269.44, 4.0, 0.19, 6.34, 0.03, 0.37], [344.25, 4.51, 0.16, 6.5, -0.14, 0.38]], "hardest_pull_eV_per_Å": 2.03, "at_a_rise_of_Å": 0.95, "as_GeH_comes_clear": {"angle_from_the_normal_deg": 72, "kinetic_energy_of_its_sideways_motion_eV": 1.56, "kinetic_energy_of_its_rotation_and_vibration_eV": 0.17, "kinetic_energy_of_the_slab_eV": 0.73, "largest_move_of_an_atom_of_the_slab_Å": 1.24}}, "tests_of_the_method": {"The frozen removal energy in r²SCAN on a Γ-centred 3×3 mesh": {"eV": 6.02, "difference_eV": 0.0, "difference_%": 0.0}}, "structure": {"about": "In Å, with atoms counted from 0.", "cell": [[11.067, 0.0, 0.0], [0.0, 11.067, 0.0], [0.0, 0.0, 24.6]], "symbols": ["Si", "Si", "Ge", "Si", "Ge", "Si", "Ge", "Ge", "Ge", "Si", "Ge", "Si", "Si", "Si", "Ge", "Ge", "Si", "Ge", "Ge", "Si", "Ge", "Si", "Si", "Ge", "Si", "Ge", "Si", "Ge", "Si", "Ge", "Ge", "Si", "Ge", "Si", "Si", "Ge", "Si", "Ge", "Ge", "Si", "Ge", "Si", "Si", "Ge", "Ge", "Ge", "Si", "Si", "Si", "Ge", "Si", "Ge", "Si", "Ge", "Si", "Ge", "H", "H", "H", "H", "H", "H", "H", "H", "H", "H", "H", "H", "H", "H", "H", "H", "H", "H", "H", "H", "H", "H", "H", "H"], "positions": [[8.3, 5.533, 2.959], [0.0, 8.3, 2.959], [8.3, 0.0, 2.959], [0.0, 2.767, 2.959], [2.767, 5.533, 2.959], [5.533, 8.3, 2.959], [2.767, 0.0, 2.959], [5.533, 2.767, 2.959], [9.683, 4.15, 4.343], [1.383, 6.917, 4.343], [9.683, 9.683, 4.343], [1.383, 1.383, 4.343], [4.15, 4.15, 4.343], [6.917, 6.917, 4.343], [4.15, 9.683, 4.343], [6.917, 1.383, 4.343], [0.055, 5.512, 5.702], [2.754, 8.278, 5.742], [11.064, 0.047, 5.761], [2.722, 2.809, 5.672], [5.534, 5.534, 5.721], [8.256, 8.3, 5.685], [5.55, 11.046, 5.715], [8.334, 2.74, 5.787], [1.366, 4.125, 7.134], [4.163, 6.92, 7.224], [1.399, 9.705, 7.058], [4.115, 1.384, 6.985], [6.936, 4.166, 7.061], [9.664, 6.899, 6.986], [6.907, 9.665, 7.171], [9.717, 1.401, 7.233], [2.729, 5.491, 8.616], [5.537, 8.306, 8.647], [2.767, 11.056, 8.361], [5.536, 2.775, 8.365], [8.276, 5.544, 8.36], [11.053, 8.326, 8.363], [8.342, 11.059, 8.639], [0.038, 2.762, 8.582], [4.227, 4.078, 9.95], [6.988, 6.837, 9.846], [4.083, 9.777, 9.839], [6.827, 1.436, 9.937], [9.633, 4.238, 9.854], [1.286, 6.985, 9.929], [9.784, 9.611, 9.916], [1.457, 1.285, 9.824], [6.066, 5.081, 11.116], [8.8, 7.782, 11.122], [4.993, 0.453, 11.114], [7.776, 3.325, 11.162], [10.526, 6.05, 11.139], [2.265, 8.878, 11.125], [0.508, 10.594, 11.073], [3.258, 2.177, 11.147], [7.483, 4.721, 2.046], [9.133, 6.326, 2.044], [0.831, 9.102, 2.049], [10.237, 7.505, 2.044], [7.467, 10.225, 2.018], [9.121, 0.841, 2.006], [10.257, 1.954, 2.036], [0.807, 3.582, 2.037], [3.584, 6.371, 2.0], [1.93, 4.685, 2.029], [6.342, 9.119, 2.042], [4.724, 7.488, 2.036], [1.928, 10.234, 2.017], [3.598, 0.842, 2.015], [6.372, 3.599, 2.017], [4.704, 1.916, 2.021], [5.721, 5.489, 12.507], [8.372, 8.155, 12.558], [5.344, 0.043, 12.503], [8.187, 2.981, 12.611], [10.865, 5.653, 12.534], [2.665, 8.533, 12.577], [0.165, 11.002, 12.465], [2.829, 2.523, 12.589]], "held_atoms": [0, 1, 2, 3, 4, 5, 6, 7, 8, 9, 10, 11, 12, 13, 14, 15, 56, 57, 58, 59, 60, 61, 62, 63, 64, 65, 66, 67, 68, 69, 70, 71], "kicked_atoms": [51, 75], "direction_of_the_kick": [-0.288, -0.71, 0.643], "moves_of_over_0.2_Å_by_the_end_of_the_trial_at_9.039_eV": {"Si 36": [-0.17, -0.15, -0.01], "Ge 40": [-0.15, -0.08, -0.16], "Ge 43": [0.4, 0.39, -0.03], "Ge 44": [-0.19, -0.26, -0.17], "Si 48": [-0.53, 0.3, -0.01], "Si 50": [0.33, 0.17, 0.02], "Ge 51": [-4.82, -6.85, 4.77], "Si 52": [-0.2, -0.21, -0.08], "H 72": [-0.97, 0.67, -0.39], "H 74": [0.4, 0.0, -0.13], "H 75": [-6.63, -5.96, 2.92], "H 76": [-0.24, -0.22, -0.07], "H 79": [0.23, -0.08, 0.0]}}, "run_times": ["r²SCAN relaxation in VASP (80 atoms): 371 s on 32 vCPUs (AMD EPYC).", "single point in VASP (r²SCAN), 9 runs (78 to 80 atoms): 66 to 1,119 s each on 32 vCPUs (AMD EPYC).", "single points of a free atom or molecule in VASP, in several spin states (r²SCAN), 6 runs (2 atoms): 39 to 87 s each on 16 vCPUs (AMD EPYC, Intel Xeon).", "a leg of a r²SCAN trajectory in VASP, 30 runs (80 atoms): 350 to 4,688 s each on 32 vCPUs (AMD EPYC, Intel Xeon).", "single points in VASP (r²SCAN, r²SCAN+rVV10, PBEsol, RPBE), 2 runs (78 to 80 atoms): 171 to 597 s each on 32 vCPUs (AMD EPYC).", "single points of a free atom or molecule in VASP, in several spin states (r²SCAN, r²SCAN+rVV10, PBEsol, RPBE) (2 atoms): 66 s on 16 vCPUs (Intel Xeon).", "r²SCAN single point in VASP, with Bader's charges by critic2 (80 atoms): 160 s on 32 vCPUs (AMD EPYC).", "single points in VASP (r²SCAN, HSE06), 2 runs (78 to 80 atoms): 586 to 1,377 s each on 32 vCPUs (AMD EPYC).", "single points of a free atom or molecule in VASP, in several spin states (r²SCAN, HSE06) (2 atoms): 57 s on 16 vCPUs (AMD EPYC)."]}